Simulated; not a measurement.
{"formula": "Gd2OSeF2", "space_group": "P6_3/m", "property": "refractive index and optical absorption", "method": {"name": "r²SCAN by independent particles, moved to HSE06's gap, without excitons, local fields, phonons or spin–orbit coupling", "program": "dft", "known_error": "We have no test on magnets, and in our tests on 54 other crystals with direct gaps over 1.2 eV, it missed the refractive index measured below the gap by 3% on average."}, "notes": ["In a magnet one shift for all transitions is crude, and those within an ion's own shell, which colour many such crystals, are missing. r²SCAN misplaces the f levels of Gd, so the transitions from or to them are unreliable.", "The onsets share the error of HSE06's gap. In our tests on 150 semiconductors to which it gave 1 to 4 eV, HSE06 missed the measured gap by 0.3 eV on average, and was up to about 1 eV too narrow in ionic ones.", "The remaining notes are on the crystal's structure and ground state.", "The gap in r²SCAN is typically 20 to 30% too narrow, by our tests.", "r²SCAN can choose the wrong magnetic order, or give one to a crystal that really has none."], "caution": "The crystal's structure or ground state is in some doubt; see the notes after the results.", "structure": {"cell": {"a": 13.519, "c": 3.786}, "sites": [["Gd", "6h", 0.0555, 0.2898, 0.25], ["Gd", "6h", 0.118, 0.6028, 0.25], ["O", "6h", 0.4275, 0.0147, 0.25], ["Se", "6h", 0.487, 0.2814, 0.25], ["F", "6h", 0.0667, 0.7514, 0.25], ["F", "6h", 0.2089, 0.1071, 0.25]], "relaxed_in": "r²SCAN", "starting_structure": "a calculated one from the Materials Project"}, "values": {"refractive_index_at_long_wavelengths": 2.12, "electronic_permittivity": 4.48, "refractive_index_at_589_nm": 2.18, "refractive_index_at_589_nm_by_polarisation": {"across c": 2.14, "along c": 2.25}, "birefringence_at_long_wavelengths": 0.092, "birefringence_at_589_nm": 0.109, "abbe_number": 24, "onset_of_direct_absorption_at_1_per_μm_eV": 3.81, "onset_above_band_gap_eV": 0.04, "onset_of_direct_absorption_at_10_per_μm_eV": 4.25, "direct_absorption_at_589_nm_per_μm": 0, "efficiency_of_an_ideal_solar_cell_0.5_μm_thick_by_direct_absorption_percent": 0.2}, "ground_state": {"method": "r²SCAN", "program": "dft", "energy_above_hull_meV_per_atom": 0, "magnetic_order": "antiferromagnetic", "kind_of_order_is_decided_in_this_method": false}, "notes_on_the_results": {"notes": ["Every transition is moved up by 1.02 eV, which makes the least direct gap 3.77 eV, as in HSE06. That is also its band gap.", "The transition across r²SCAN's least direct gap, at Γ, is weak: its Kane energy 2|p|²/m is 0.04 eV, as a mean over polarisations (0.00 across c and 0.12 along c). That is summed over the 3 transitions within about 0.03 eV of the lowest. The first transition at that point whose mean Kane energy is 1 eV or more lies 0.71 eV higher.", "Some polarisation reaches 1 per μm at 3.79 eV, and at 3.90 eV all of them do, a spread of 0.11 eV. By axis, it is first reached at 3.84 eV across c and 3.79 eV along c.", "Up to 11 eV, the mean ε₂, smoothed by 0.1 eV, has peaks of 2.4 at 5.2 eV, 5.9 at 6.5 eV and 5.9 at 8.2 eV.", "The remaining notes are on the crystal's structure and ground state.", "The magnetic order is undecided, since the lowest states are too close to rank with confidence."]}, "run_times": {"this_property": ["HSE06 single point with band energies (36 atoms, 20 k-points, bands at 5 k-points, spin-polarised): 4.8 min on 32 vCPUs (Intel Xeon).", "r²SCAN single point with independent-particle optics (36 atoms, 90 k-points, 481 bands, k·p interpolation between the k-points, spin-polarised): 8.3 min on 16 vCPUs (AMD EPYC).", "r²SCAN single point with independent-particle optics (36 atoms, 90 k-points, 1 k-point for the optics, 204 empty bands, spin-polarised): 6.7 min on 16 vCPUs (AMD EPYC).", "Together these used 6.5 vCPU-hours."]}}